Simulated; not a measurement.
{"series": "Scattering at Pt2Al3(01-12), with one point defect in a cell", "what_changes": "the defect", "about": "These values are gathered from the members' own records, and the series may have further members that aren't given here. A pair of members is compared in the methods that have both. The methods disagree on it if two put it in opposite orders, each by more than any stated margin, and it's otherwise too close to tell if one is within that margin. Signs are counted likewise. A percentage is null where the mean size is within the margin. Agreement between methods doesn't show that they're right.", "quantities": [{"quantity": "drift_lost", "methods_and_checks": ["Plane-wave PAW DFT in the DFT code gave the probabilities with which the face reflects each Bloch state at the Fermi level of a half-infinite crystal into each other one. Boltzmann's equation then gave what that costs a current along the face, with the crystal's own band velocities and one mean free path for all states. Nothing is fitted. Structures were relaxed in r²SCAN (with rVV10 under a sheet), in cells about 1 nm wide, but for steps and ordered layers. A learned potential first relaxed any defects and roughness, and annealed or melted any cover that was laid at random, which may have ordered. All methods share those structures. Faces and their endings were chosen by their geometry, and not by their energies. drift_lost is 0 for a face that keeps every electron's velocity along it, and 1 for a diffuse one, and it passes 1 where electrons are turned back. One minus it is the specularity that gives a thick film the same resistivity under Fuchs' boundary condition on this crystal's own Fermi surface. That isn't the one that the free-electron formula would fit, nor the share that keeps its wavevector. The added resistivity times the thickness is for one such face on a film that is much thicker than the mean free path, and doesn't depend on that path. Both are means over the current's directions in the face, unless one is named. A point defect's cross-section is the rise in drift_lost over the flat bare face's, times the area for each defect. The atoms are frozen. Left out are roughness on scales beyond the cell, any conduction by surface states or by a covering layer itself, collisions while an electron lingers at the face, and a thin film's own quantised bands. This method missed its lab check. The main method differed from 14 measured rises in resistivity of thin single-crystal films, of 6 elemental metals, by a factor of 1.8 on average (all too low), with a guessed roughness or cover and the other face diffuse. In the one magnet it was over fourfold too low. It differed from 12 measured effects of covering or roughening a face by a factor of 2.0 on average, and on differences between one metal's covers did hardly better than predicting none. Nearly all of those measurements are from one laboratory. No compound has a firm check. Earlier calculations of scattering at faces missed too. For adsorbates in eight small cells, a cutoff of 570 eV, a thicker slab and a denser self-consistent mesh each moved drift_lost by at most 1.5%, four times the summed k-points by at most 3% (but one bare face's by 7%), and a deeper and finer relaxation by at most 6%. Cells 1.5 times as wide moved it by at most 3% for four rough faces and by +13% for an oxidised one, and raised four lone adsorbates' cross-sections by 0 to 23%. A smearing of 0.2 eV can itself change a face's reflections. Quantum wave packets, in tight-binding models fitted to DFT, were run on wide unrelaxed films 4 to 10 nm thick, with a lifetime of 15 fs. Their rise over the bulk's resistivity was the following multiple of this model's for the same finite film: 1.07 to 1.4 for rough Cu(111) and Cu(100), 1.4 to 1.6 for rough Rh(111), 1.6 to 2.4 for rough Mo(100), 0.8 to 0.9 for flat Cu(111), 1.2 to 1.3 for flat Rh(111), and 1.6 to 1.9 for flat Mo(100). On flat Cu(100) they gave a rise of 2 to 4%, where this model gives under 0.5%."], "members": [{"member": "flat and bare", "r²SCAN": 0.518, "PBEsol": 0.516, "LAK": 0.524, "PBEsol+SOC": 0.544}, {"member": "one adsorbed C in the cell", "note": "It has one in each 151 Å².", "r²SCAN": 0.846, "PBEsol": 0.854, "LAK": 0.847, "PBEsol+SOC": 0.831}, {"member": "one adsorbed Cl in the cell", "note": "It has one in each 151 Å².", "r²SCAN": 0.553, "PBEsol": 0.544, "LAK": 0.559, "PBEsol+SOC": 0.583}, {"member": "one adsorbed F in the cell", "note": "It has one in each 151 Å².", "r²SCAN": 0.546, "PBEsol": 0.536, "LAK": 0.552, "PBEsol+SOC": 0.574}, {"member": "one adsorbed H in the cell", "note": "It has one in each 151 Å².", "r²SCAN": 0.567, "PBEsol": 0.564, "LAK": 0.574, "PBEsol+SOC": 0.589}, {"member": "one adsorbed N in the cell", "note": "It has one in each 151 Å².", "r²SCAN": 0.726, "PBEsol": 0.72, "LAK": 0.734, "PBEsol+SOC": 0.743}, {"member": "one adsorbed O in the cell", "note": "It has one in each 151 Å².", "r²SCAN": 0.61, "PBEsol": 0.607, "LAK": 0.615, "PBEsol+SOC": 0.632}], "agreement": {"margin": 0.02, "all methods": {"on_each_member's_sign": {"agree": 7, "disagree": 0}, "on_each_pair's_order": {"agree": 17, "disagree": 0, "too_close_to_tell": 4}}, "PBEsol against r²SCAN": {"on_each_member's_sign": {"agree": 7, "disagree": 0}, "on_each_pair's_order": {"agree": 18, "disagree": 0, "too_close_to_tell": 3}, "mean_difference": -0.00357, "mean_absolute_difference_as_percent_of_the_mean_size": 0.9, "mean_absolute_difference_in_changes_between_members_as_percent_of_their_mean_size": 5.1}, "LAK against r²SCAN": {"on_each_member's_sign": {"agree": 7, "disagree": 0}, "on_each_pair's_order": {"agree": 19, "disagree": 0, "too_close_to_tell": 2}, "mean_difference": 0.00557, "mean_absolute_difference_as_percent_of_the_mean_size": 0.9, "mean_absolute_difference_in_changes_between_members_as_percent_of_their_mean_size": 1.8}, "PBEsol+SOC against r²SCAN": {"on_each_member's_sign": {"agree": 7, "disagree": 0}, "on_each_pair's_order": {"agree": 18, "disagree": 0, "too_close_to_tell": 3}, "mean_difference": 0.0186, "mean_absolute_difference_as_percent_of_the_mean_size": 3.7, "mean_absolute_difference_in_changes_between_members_as_percent_of_their_mean_size": 11.5}}}]}